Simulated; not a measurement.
{"series": "Exchange of acac in M(acac)3 with H2, in the gas", "what_changes": "the central atom, M", "about": "These values are gathered from the members' own records, and the series may have further members that aren't given here. A pair of members is compared in the methods that have both. The methods disagree on it if two put it in opposite orders, each by more than any stated margin, and it's otherwise too close to tell if one is within that margin. Signs are counted likewise. A percentage is null where the mean size is within the margin. Agreement between methods doesn't show that they're right.", "quantities": [{"quantity": "the reaction's enthalpy at 298 K, in kJ/mol", "methods_and_checks": ["Single points, in Gaussian bases, on PBE0-D3(BJ) structures, with shared vibrational and spin–orbit terms. CCSD(T) is in a triple-zeta basis, with MP2's correction to quadruple zeta. A member may never have been made. The check that follows covers only the members that are marked as within it. On 30 measured exchange enthalpies (nearly all the mean, per ligand, of replacing all of a centre's halides, methyls or hydrides with HF or water), ωB97M-V is off by a mean of 5 kJ/mol (11%), and passes the marks that were set beforehand."], "members": [{"member": "Mo(acac)3", "ωB97M-V": 188.3, "PBE0-D3(BJ)": 172.9, "r²SCAN-D4": 195.9, "ωB97M(2)": 199.7}, {"member": "Ru(acac)3", "ωB97M-V": 100.4, "PBE0-D3(BJ)": 80.9, "r²SCAN-D4": 109.4, "ωB97M(2)": 117.3}, {"member": "Co(acac)3", "ωB97M-V": 97.2, "PBE0-D3(BJ)": 82.1, "r²SCAN-D4": 116.4, "ωB97M(2)": 91.4}, {"member": "Rh(acac)3", "ωB97M-V": 58.9, "PBE0-D3(BJ)": 49.3, "r²SCAN-D4": 78.8, "ωB97M(2)": 76.1}, {"member": "Ir(acac)3", "ωB97M-V": 77.7, "PBE0-D3(BJ)": 64.4, "r²SCAN-D4": 86.2, "ωB97M(2)": 90.8}], "agreement": {"margin": 4.0, "all methods": {"on_each_member's_sign": {"agree": 5, "disagree": 0}, "on_each_pair's_order": {"agree": 8, "disagree": 1, "too_close_to_tell": 1}}, "PBE0-D3(BJ) against ωB97M-V": {"on_each_member's_sign": {"agree": 5, "disagree": 0}, "on_each_pair's_order": {"agree": 9, "disagree": 0, "too_close_to_tell": 1}, "mean_difference": -14.6, "mean_absolute_difference_as_percent_of_the_mean_size": 14.0, "mean_absolute_difference_in_changes_between_members_as_percent_of_their_mean_size": 7.8}, "r²SCAN-D4 against ωB97M-V": {"on_each_member's_sign": {"agree": 5, "disagree": 0}, "on_each_pair's_order": {"agree": 9, "disagree": 0, "too_close_to_tell": 1}, "mean_difference": 12.8, "mean_absolute_difference_as_percent_of_the_mean_size": 12.3, "mean_absolute_difference_in_changes_between_members_as_percent_of_their_mean_size": 12.5}, "ωB97M(2) against ωB97M-V": {"on_each_member's_sign": {"agree": 5, "disagree": 0}, "on_each_pair's_order": {"agree": 8, "disagree": 0, "too_close_to_tell": 2}, "mean_difference": 10.6, "mean_absolute_difference_as_percent_of_the_mean_size": 12.3, "mean_absolute_difference_in_changes_between_members_as_percent_of_their_mean_size": 18.3}}}, {"quantity": "the saddle point's enthalpy over the separate reactants at 298 K, in kJ/mol", "methods_and_checks": ["Single points, in Gaussian bases, on PBE0-D3(BJ) structures, with shared vibrational and spin–orbit terms. CCSD(T) is in a triple-zeta basis, with MP2's correction to quadruple zeta. A member may never have been made. The check that follows covers only the members that are marked as within it. A check on 9 measured activation energies (of β-hydride elimination from alkyls of B, Al and Ga, and of the decay of SiH4, Si2H6 and GeH4) missed its marks, as only 5 gave a saddle in PBE0. With ωB97M-V added for such saddles, 9 of the same cases give one, and ωB97M-V is off by a mean of 10 kJ/mol (6.3%), and most on Si2H6, whose saddle lies under its products. Its changes between like molecules are 83% off, and too few are clear for a verdict. Any complex of the two reactants isn't calculated here. Where a Lewis acid meets a base such as NH3 or H2O, the barrier from their complex can be higher by 100 kJ/mol or more."], "members": [{"member": "Mo(acac)3", "note": "In enthalpy the saddle lies below the separate products, so parting those takes more than this barrier. Oxidative addition followed by reductive elimination, a common path on a centre with d electrons to spare, wasn't searched.", "ωB97M-V": 138.6, "PBE0-D3(BJ)": 124.6, "r²SCAN-D4": 130.3, "ωB97M(2)": 143.5}, {"member": "Ru(acac)3", "note": "Oxidative addition followed by reductive elimination, a common path on a centre with d electrons to spare, wasn't searched.", "ωB97M-V": 110.5, "PBE0-D3(BJ)": 93.9, "r²SCAN-D4": 101.5, "ωB97M(2)": 115.0}, {"member": "Co(acac)3", "note": "Oxidative addition followed by reductive elimination, a common path on a centre with d electrons to spare, wasn't searched.", "ωB97M-V": 176.6, "PBE0-D3(BJ)": 163.8, "r²SCAN-D4": 173.9, "ωB97M(2)": 185.4}, {"member": "Rh(acac)3", "note": "Oxidative addition followed by reductive elimination, a common path on a centre with d electrons to spare, wasn't searched.", "ωB97M-V": 157.9, "PBE0-D3(BJ)": 158.5, "r²SCAN-D4": 160.8, "ωB97M(2)": 166.5}, {"member": "Ir(acac)3", "note": "Oxidative addition followed by reductive elimination, a common path on a centre with d electrons to spare, wasn't searched.", "ωB97M-V": 168.6, "PBE0-D3(BJ)": 171.2, "r²SCAN-D4": 173.0, "ωB97M(2)": 177.3}], "agreement": {"margin": 4.0, "all methods": {"on_each_member's_sign": {"agree": 5, "disagree": 0}, "on_each_pair's_order": {"agree": 9, "disagree": 1}}, "PBE0-D3(BJ) against ωB97M-V": {"on_each_member's_sign": {"agree": 5, "disagree": 0}, "on_each_pair's_order": {"agree": 9, "disagree": 1}, "mean_difference": -8.04, "mean_absolute_difference_as_percent_of_the_mean_size": 6.2, "mean_absolute_difference_in_changes_between_members_as_percent_of_their_mean_size": 32.7}, "r²SCAN-D4 against ωB97M-V": {"on_each_member's_sign": {"agree": 5, "disagree": 0}, "on_each_pair's_order": {"agree": 9, "disagree": 0, "too_close_to_tell": 1}, "mean_difference": -2.54, "mean_absolute_difference_as_percent_of_the_mean_size": 3.6, "mean_absolute_difference_in_changes_between_members_as_percent_of_their_mean_size": 23.4}, "ωB97M(2) against ωB97M-V": {"on_each_member's_sign": {"agree": 5, "disagree": 0}, "on_each_pair's_order": {"agree": 10, "disagree": 0}, "mean_difference": 7.1, "mean_absolute_difference_as_percent_of_the_mean_size": 4.7, "mean_absolute_difference_in_changes_between_members_as_percent_of_their_mean_size": 7.6}}}]}